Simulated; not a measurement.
{"formula": "Ba2CuSi", "space_group": "Amm2", "property": "orbital make-up of the electronic states", "method": {"name": "r²SCAN, with Löwdin's projections of the states", "program": "our DFT code", "known_error": "In our tests on 61 crystals, our DFT code and VASP agreed within 0.05 eV on a centre and 1 point on a share nine times in ten, but another choice of orbitals often changes a share by 10 to 60% of itself, and typically moves a centre by 0.1 eV, or by 0.3 for an early metal's d and 0.7 for a metal's p."}, "notes": ["Our DFT code projects the states on free atoms' orbitals, made orthogonal by Löwdin's method, and our own script averages over energy, so counts and shares are approximate.", "A shell's centre is the mean energy of the middle 80% of its filled states, over all its element's atoms, and its marks are the means around their 10% and 90% points. Its count includes its share of the bonds, so a formally empty shell has one too.", "Energies are from the Fermi level, and states are counted down to −12 eV, or −17 for Ba 5p and Si 3p. A shell may have gaps between its marks, so its centre is a mean and needn't be a level. Weight in a distant band can pull a mark far out, and the centre too.", "Densities of states are of both spins, and are converged to about 5%, except beside narrow peaks and in dips. Those at the Fermi level are averaged over about 0.1 eV, so beside a steep edge they take in its tail.", "The rest of the states lies in shells that aren't named, such as most elements' outer s, or in no orbital, as between the atoms. Most metals' empty p shells aren't projected on, so their neighbours' counts and shares take in part of that weight.", "The empty d shell of Ba is projected on for the shares, and not for the counts.", "The d shell of Ba is wide enough to take in part of the neighbours' states, so its weight at the Fermi level can be too high.", "These states are calculated without spin–orbit coupling, which would split Ba 5p."], "caution": "The crystal's structure or ground state is in some doubt; see the notes after the results.", "values": {"filled_shells": {"Ba 5p": {"electrons_per_atom": 6.0, "centre_eV": -14.3, "lower_mark_eV": -14.7, "upper_mark_eV": -14.0}, "Cu 3d": {"electrons_per_atom": 9.8, "centre_eV": -3.25, "lower_mark_eV": -3.7, "upper_mark_eV": -2.8}, "Si 3p": {"electrons_per_atom": 4.1, "centre_eV": -2.0, "lower_mark_eV": -4.3, "upper_mark_eV": -0.8}}, "states_at_the_fermi_level_per_eV_per_atom": 0.65, "mean_states_per_eV_per_atom_in_ranges_from_the_fermi_level": {"−1.5 to 0 eV": 0.62, "−0.3 to 0 eV": 0.59, "0 to 0.3 eV": 0.75, "0 to 1.5 eV": 0.76}, "shares_at_the_fermi_level_percent": {"Ba 5d": 68, "Si 3p": 14, "Cu 3d": 3, "the rest": 15}, "states_at_the_fermi_level_per_eV_per_atom_of_its_element": {"Ba 5d": 0.89, "Cu 3d": 0.086, "Si 3p": 0.35}}, "structure": {"cell": {"a": 4.441, "b": 5.304, "c": 10.547}, "sites": [["Ba", "2a", 0, 0, 0], ["Ba", "2b", 0.5, 0, 0.3107], ["Cu", "2a", 0, 0, 0.6842], ["Si", "2b", 0.5, 0, 0.6263]], "relaxed_in": "r²SCAN", "starting_structure": "a calculated one from the Alexandria database"}, "ground_state": {"method": "r²SCAN", "program": "our DFT code", "energy_above_hull_meV_per_atom": 47, "magnetic_order": "none"}, "notes_on_the_results": {"notes": ["Within 1.5 eV of the Fermi level the density of states, per eV and atom and averaged over about 0.1 eV, is highest (1.23) at +1.20 eV. Within 1.5 eV of the Fermi level it is lowest (0.30) at −0.65 eV.", "The remaining notes are on the crystal's structure and ground state.", "Another structure of this formula, one from OQMD in space group R3m, lies 28 meV per atom below the crystal."]}, "run_times": {"this_property": ["Our DFT code, r²SCAN single point with density of states, 2 runs (4 atoms, 8×8×8 k-mesh, 2,940-point k-mesh for the density of states): 39 to 60 s each on 16 vCPUs (Intel Xeon).", "Of these, the runs added for the analysis of the shells (methods run: r²SCAN) used 16 vCPU-minutes.", "Of these, the runs added for the analysis of the Fermi level (methods run: r²SCAN) used 10 vCPU-minutes.", "A calculation may also rest on runs that weren't added for it."]}}